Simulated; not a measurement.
{"formula": "CsNa3Pb4Cl12", "space_group": "Im-3", "property": "Bader charges", "method": {"name": "r²SCAN+rVV10, with Bader's analysis of the density", "program": "our DFT code", "known_error": "In our tests on over 100 crystals, our DFT code's and VASP's mean charges of an element differed by 0.01 e in the median, and by about 0.3 e at most, in perchlorates, where our DFT code's match a calculation with all the electrons."}, "notes": ["A Bader charge is not an oxidation state: in a salt it's usually smaller, and in an alloy it also counts how the atoms share the space.", "Our own script averages the atoms' charges, and gives any maximum of the density on a bond between two like atoms of a non-metal or metalloid to those atoms.", "The values leave out spin–orbit coupling.", "The remaining notes are on the crystal's structure and ground state.", "Without spin–orbit coupling, the gap in r²SCAN+rVV10 of a halide of Tl or Pb is typically about 10% too narrow.", "With spin–orbit coupling a gap in r²SCAN+rVV10 is usually too narrow, so it needn't be nearer the real one than the gap without."], "structure": {"cell": {"a": 10.666}, "sites": [["Cs", "2a", 0, 0, 0], ["Na", "6b", 0, 0.5, 0.5], ["Pb", "8c", 0.25, 0.25, 0.25], ["Cl", "24g", 0, 0.1736, 0.3114]], "relaxed_in": "r²SCAN+rVV10", "starting_structure": "a calculated one from the Alexandria database"}, "values": {"mean_charges_e": {"Cs": 0.88, "Na": 0.9, "Pb": 1.34, "Cl": -0.74}, "mean_basin_volumes_Å3": {"Cs": 38.8, "Na": 10.6, "Pb": 23.7, "Cl": 35.8}}, "ground_state": {"method": "r²SCAN+rVV10", "program": "our DFT code", "energy_above_hull_meV_per_atom": 69, "magnetic_order": "none"}, "run_times": {"this_property": ["Our DFT code, r²SCAN+rVV10 single point with Bader charges (20 atoms, 4×4×4 k-mesh): 62 s on 4 vCPUs (Intel Xeon)."]}}